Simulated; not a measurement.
{"material": "amorphous SiO₂/largely crystalline HfO₂ with an oxide layer of 75% Pr and 25% Ba", "family": "dipole layers between amorphous silica and largely crystalline hafnia", "design": {"dopant": "Ba", "codopant": "Pr", "share": 75}, "added_cations_1e14_per_cm2": {"Ba": 1.81, "Pr": 5.44}, "method": "Learned potentials made this structure. NEP89 quenched the two films, and PET-MAD relaxed them, and then, with every mass set to 25 u, melted the middle of the stack at 5000 K, held it at 3200 K for 4.5 ps, cooled it to 1400 K in 9 ps and then to 100 K, and relaxed it. r²SCAN in our DFT code at 500 eV (PAW, Γ point, dipole correction) then relaxed it for up to 12 steps, towards 0.12 eV/Å. Atoms tagged 0 stayed where the potentials put them, and those tagged 2 moved as one body. The undoped stacks' and crystalline oxides' values were calculated beforehand in our DFT code, with the same PAW files. A threshold shift is the vacuum step of a blank, which is the same stack with a layer of HfO₂, less this stack's. The learned potential is poor for open 4f shells, so it melted La in place of Pr, and only the DFT relaxation tells the two apart. There Pr is trivalent, with its 4f electrons held in the core, so their levels are left out of the gap.", "check_against_measurements": "This method missed its check: for six elements, differences between mean shifts were 0.32 V off, where 0.25 was allowed and predicting no change gives 0.44. That supports a large change's direction, and not its size. The other quantities are unchecked. No measured shift was compared for Ba. No measured shift was compared for Pr.", "limits": "There is no silicon channel, gate metal or fixed charge, and the layer was put at the interface by hand. The potentials have no explicit long-range electrostatics. PET-MAD's energies favour large dipoles more than r²SCAN's do, so it probably exaggerates differences between layers. The slab's free faces can set its gap. The melt's height is fixed by an assumed volume for each oxide, which the added thickness mostly repeats.", "note": "This is one small glass. Its step scatters from glass to glass by 0.6 to 1.2 V, depending on the layer, so only the mean of many is a prediction. A state's shares are as our DFT code divides it among the atoms, and another division would give other shares.", "caution": "Some of these results are doubtful; see the notes after them.", "zero_of_the_shifts": "The blank only adds HfO₂ to HfO₂, which should shift nothing, yet its vacuum step lies 0.26 ± 0.05 V from that of the stack with no layer, for an unknown cause. So the zero of these shifts is unsure by about that much, and those from the blank were mostly more negative than the measured ones.", "threshold_shift_of_all_cells_V": {"mean": -0.905, "standard_error": 0.081, "cells": 128, "mean_from_the_stack_with_no_layer": -0.641}, "r2SCAN": {"vacuum_step_hafnia_less_silica_eV": -0.727, "slab_gap_eV": 4.39, "highest_filled_state_shares": {"O": 0.95, "Si": 0.0, "Hf": 0.04, "Ba": 0.0, "Pr": 0.0}, "lowest_empty_state_shares": {"O": 0.39, "Si": 0.0, "Hf": 0.59, "Ba": 0.0, "Pr": 0.01}, "threshold_shift_V": -0.662, "largest_force_left_eV_per_angstrom": 0.091, "dopants": {"Ba": {"effective_coordination_number": 6.62, "oxygen_bond_angstrom": 2.81, "share_of_its_oxygens_on_Si": 0.08, "share_of_its_oxygens_on_Hf": 0.83}, "Pr": {"effective_coordination_number": 6.02, "oxygen_bond_angstrom": 2.426, "share_of_its_oxygens_on_Si": 0.48, "share_of_its_oxygens_on_Hf": 0.52}}, "Si_O_Si_bridges": 45, "oxygens_on_one_Si": 7, "O_O_bonds": 0}, "structure_from_the_learned_potentials": {"cell_angstrom": [10.5, 10.5, 29.0], "elements": "O O O Si O O Si Si O O O O O O Si O O Si Si O O O Si O O Si Si Si Si O O O Si Si O O O O O O O O O Si O Si O O O O O O Si Si Si O Si O Si O Si O O Si O Si Si O O O O O O O Hf O O O Hf O O O Hf O O O O Hf Hf Hf O Hf Hf Hf O Hf Hf O Hf O Hf Hf O O O Hf Hf O O O O O Hf O O O Hf O O O Hf Hf O Hf O Hf Hf O O O O O O O O O Hf O O O O O O O Ba O O Pr O O Pr O O Pr O O Pr O Pr Ba Pr O O", "tags": "0010101110110011100001100000111101010111100011001100110001111111000011002121222112111212221121211121112122122111121222122221211111122211222212121111111111111111111", "positions_angstrom": [[1.993, 1.491, 8.622], [4.124, 2.274, 7.225], [3.381, 10.074, 10.03], [9.264, 4.665, 5.701], [9.167, 8.859, 9.938], [5.684, 2.677, 5.194], [4.818, 10.013, 9.263], [3.64, 4.813, 10.453], [8.228, 0.69, 9.942], [8.797, 4.752, 7.256], [9.608, 9.347, 12.365], [0.75, 5.768, 9.557], [2.145, 7.383, 7.686], [10.11, 0.345, 8.378], [6.482, 5.032, 10.812], [1.378, 9.491, 11.694], [3.342, 3.553, 9.512], [0.971, 0.713, 7.615], [4.201, 2.12, 5.62], [4.209, 0.537, 5.258], [8.827, 8.846, 5.711], [2.801, 2.188, 13.378], [8.806, 10.082, 8.944], [0.707, 1.694, 6.332], [6.186, 9.282, 5.69], [2.077, 8.446, 6.453], [9.853, 7.606, 6.021], [4.667, 9.713, 6.078], [4.037, 1.171, 13.401], [4.01, 6.175, 9.62], [7.402, 2.327, 11.427], [6.849, 4.676, 9.236], [0.854, 7.152, 8.65], [8.799, 2.072, 10.521], [7.365, 2.613, 7.325], [5.021, 4.391, 11.214], [4.688, 10.034, 7.667], [5.429, 8.529, 9.5], [0.179, 7.111, 11.718], [0.994, 8.35, 9.698], [3.467, 10.26, 12.766], [10.065, 7.369, 7.647], [2.804, 2.816, 5.047], [7.881, 3.848, 8.242], [5.684, 0.618, 10.079], [6.401, 1.013, 11.499], [1.689, 9.894, 7.057], [1.978, 3.761, 7.324], [0.174, 4.644, 12.273], [6.117, 6.665, 11.05], [3.549, 8.567, 5.777], [7.71, 10.076, 7.714], [4.798, 7.366, 10.388], [0.794, 5.68, 11.221], [2.926, 2.761, 8.192], [8.186, 3.61, 5.028], [1.425, 3.113, 5.938], [7.823, 8.7, 14.298], [10.487, 8.619, 11.045], [7.083, 10.263, 12.294], [8.349, 9.868, 13.29], [9.978, 1.971, 11.577], [5.283, 1.632, 12.504], [2.979, 9.421, 11.45], [9.304, 6.249, 5.284], [7.235, 2.443, 5.702], [7.643, 9.903, 6.103], [7.726, 0.898, 5.412], [8.905, 3.186, 9.356], [2.437, 5.24, 11.483], [0.268, 4.088, 5.368], [0.856, 7.983, 5.469], [8.294, 4.904, 23.92], [1.716, 10.398, 15.739], [1.75, 3.151, 23.544], [9.236, 1.534, 20.371], [8.292, 1.405, 23.915], [0.278, 10.152, 22.158], [9.665, 8.401, 22.445], [5.842, 3.112, 18.898], [6.603, 5.191, 16.989], [0.276, 3.153, 22.156], [5.712, 5.381, 18.788], [5.366, 9.92, 17.384], [9.248, 6.232, 17.948], [3.001, 10.159, 21.96], [8.589, 9.666, 17.715], [1.751, 10.152, 23.546], [1.751, 6.651, 23.539], [7.001, 6.652, 23.547], [3.68, 1.886, 17.414], [3.633, 3.065, 19.155], [4.417, 8.404, 22.442], [1.935, 10.147, 20.027], [3.045, 8.404, 23.912], [8.82, 10.19, 19.638], [8.472, 6.531, 19.824], [9.306, 8.343, 20.31], [6.998, 3.151, 23.544], [3.057, 9.914, 18.426], [7.652, 2.856, 19.887], [8.602, 4.712, 16.542], [0.602, 1.403, 23.972], [9.776, 4.99, 20.349], [3.045, 4.901, 23.91], [9.664, 1.402, 22.444], [0.339, 4.407, 18.713], [5.854, 8.406, 23.972], [5.527, 3.151, 22.154], [1.662, 2.992, 19.115], [2.249, 6.333, 15.58], [0.305, 10.483, 19.037], [5.115, 10.171, 19.375], [3.003, 6.654, 21.956], [7.897, 3.022, 15.665], [5.529, 6.654, 22.157], [4.412, 1.401, 22.444], [0.604, 4.905, 23.97], [4.263, 6.891, 18.141], [8.252, 10.152, 21.961], [7.0, 10.152, 23.544], [9.663, 4.902, 22.445], [8.295, 8.402, 23.918], [4.039, 6.012, 16.184], [0.604, 8.399, 23.97], [3.062, 6.841, 19.802], [3.479, 0.166, 16.561], [4.141, 4.984, 20.215], [3.794, 7.998, 11.522], [0.092, 4.218, 16.73], [7.175, 4.902, 20.102], [8.251, 6.652, 21.962], [0.279, 6.652, 22.15], [5.853, 4.902, 23.969], [6.904, 0.6, 19.6], [4.315, 4.449, 14.939], [4.416, 4.902, 22.44], [5.851, 1.402, 23.97], [2.998, 3.148, 21.957], [3.044, 1.404, 23.92], [4.429, 8.525, 20.331], [8.249, 3.156, 21.96], [4.038, 1.215, 20.177], [5.531, 10.153, 22.151], [9.991, 1.441, 16.681], [4.552, 0.897, 14.928], [4.11, 4.417, 17.63], [1.902, 4.33, 14.114], [0.313, 2.729, 14.392], [1.633, 5.919, 18.782], [6.946, 8.319, 16.797], [8.795, 3.348, 18.363], [7.553, 4.906, 11.984], [5.567, 2.97, 16.22], [1.664, 8.267, 20.056], [6.799, 7.226, 18.933], [8.844, 3.382, 13.364], [8.955, 0.635, 14.097], [6.888, 6.704, 13.578], [0.693, 7.947, 17.276], [0.785, 0.719, 13.364], [5.389, 7.238, 15.3], [8.492, 5.584, 14.749]]}, "structure_after_r2SCAN": {"cell_angstrom": [10.5, 10.5, 29.0], "elements": "O O O Si O O Si Si O O O O O O Si O O Si Si O O O Si O O Si Si Si Si O O O Si Si O O O O O O O O O Si O Si O O O O O O Si Si Si O Si O Si O Si O O Si O Si Si O O O O O O O Hf O O O Hf O O O Hf O O O O Hf Hf Hf O Hf Hf Hf O Hf Hf O Hf O Hf Hf O O O Hf Hf O O O O O Hf O O O Hf O O O Hf Hf O Hf O Hf Hf O O O O O O O O O Hf O O O O O O O Ba O O Pr O O Pr O O Pr O O Pr O Pr Ba Pr O O", "tags": "0010101110110011100001100000111101010111100011001100110001111111000011002121222112111212221121211121112122122111121222122221211111122211222212121111111111111111111", "positions_angstrom": [[1.993, 1.491, 8.622], [4.124, 2.274, 7.225], [3.363, 10.116, 10.021], [9.264, 4.665, 5.701], [9.142, 8.847, 9.912], [5.684, 2.677, 5.194], [4.791, 10.035, 9.252], [3.586, 4.819, 10.448], [8.228, 0.698, 9.923], [8.797, 4.752, 7.256], [9.559, 9.401, 12.307], [0.716, 5.768, 9.527], [2.145, 7.383, 7.686], [10.11, 0.345, 8.378], [6.428, 5.048, 10.744], [1.338, 9.512, 11.664], [3.311, 3.548, 9.52], [0.971, 0.713, 7.615], [4.201, 2.12, 5.62], [4.209, 0.537, 5.258], [8.827, 8.846, 5.711], [2.671, 2.318, 13.092], [8.802, 10.083, 8.935], [0.707, 1.694, 6.332], [6.186, 9.282, 5.69], [2.077, 8.446, 6.453], [9.853, 7.606, 6.021], [4.667, 9.713, 6.078], [3.931, 1.34, 13.201], [3.926, 6.18, 9.593], [7.392, 2.366, 11.358], [6.805, 4.67, 9.18], [0.854, 7.152, 8.65], [8.799, 2.086, 10.476], [7.365, 2.613, 7.325], [4.981, 4.416, 11.182], [4.688, 10.034, 7.667], [5.368, 8.542, 9.49], [0.138, 7.136, 11.686], [0.982, 8.361, 9.68], [3.419, 10.345, 12.716], [10.065, 7.369, 7.647], [2.804, 2.816, 5.047], [7.881, 3.848, 8.242], [5.695, 0.66, 9.969], [6.362, 1.074, 11.4], [1.689, 9.894, 7.057], [1.978, 3.761, 7.324], [0.085, 4.667, 12.193], [6.042, 6.681, 10.973], [3.549, 8.567, 5.777], [7.71, 10.076, 7.714], [4.704, 7.382, 10.351], [0.741, 5.704, 11.182], [2.926, 2.761, 8.192], [8.186, 3.61, 5.028], [1.425, 3.113, 5.938], [7.787, 8.826, 14.228], [10.466, 8.644, 11.022], [7.0, 10.312, 12.214], [8.297, 9.975, 13.196], [9.984, 2.008, 11.507], [5.192, 1.736, 12.297], [2.937, 9.462, 11.436], [9.304, 6.249, 5.284], [7.235, 2.443, 5.702], [7.643, 9.903, 6.103], [7.726, 0.898, 5.412], [8.919, 3.205, 9.325], [2.379, 5.26, 11.467], [0.268, 4.088, 5.368], [0.856, 7.983, 5.469], [8.036, 5.239, 23.558], [1.547, 10.547, 15.453], [1.492, 3.486, 23.182], [8.999, 1.859, 20.009], [8.034, 1.74, 23.554], [0.021, 10.487, 21.797], [9.407, 8.736, 22.084], [5.619, 3.434, 18.516], [6.371, 5.512, 16.62], [0.019, 3.488, 21.795], [5.483, 5.696, 18.44], [5.118, 10.214, 17.109], [8.976, 6.566, 17.585], [2.744, 10.494, 21.599], [8.279, 9.998, 17.392], [1.493, 10.487, 23.185], [1.493, 6.986, 23.178], [6.744, 6.986, 23.186], [3.414, 2.198, 17.11], [3.39, 3.395, 18.827], [4.159, 8.739, 22.081], [1.626, 10.449, 19.716], [2.787, 8.739, 23.551], [8.556, 10.499, 19.288], [8.229, 6.857, 19.472], [9.044, 8.667, 19.964], [6.74, 3.486, 23.183], [2.833, 10.29, 18.173], [7.415, 3.172, 19.545], [8.376, 4.981, 16.263], [0.344, 1.738, 23.611], [9.548, 5.334, 19.994], [2.787, 5.236, 23.549], [9.407, 1.737, 22.083], [0.128, 4.737, 18.378], [5.596, 8.741, 23.611], [5.269, 3.486, 21.793], [1.423, 3.315, 18.776], [2.074, 6.571, 15.216], [0.029, 10.77, 18.689], [4.863, 10.512, 19.095], [2.746, 6.988, 21.595], [7.677, 3.249, 15.416], [5.272, 6.989, 21.796], [4.154, 1.736, 22.083], [0.346, 5.24, 23.608], [4.029, 7.215, 17.74], [7.995, 10.487, 21.6], [6.742, 10.487, 23.183], [9.405, 5.237, 22.084], [8.037, 8.737, 23.556], [3.871, 6.278, 15.802], [0.346, 8.734, 23.609], [2.834, 7.176, 19.422], [3.278, 0.45, 16.303], [3.903, 5.326, 19.862], [3.728, 8.023, 11.497], [-0.1, 4.567, 16.394], [6.944, 5.215, 19.749], [7.994, 6.987, 21.6], [0.021, 6.986, 21.789], [5.595, 5.237, 23.608], [6.652, 0.964, 19.276], [4.114, 4.653, 14.633], [4.158, 5.237, 22.079], [5.593, 1.736, 23.609], [2.74, 3.483, 21.596], [2.786, 1.739, 23.559], [4.201, 8.825, 19.981], [7.991, 3.491, 21.599], [3.838, 1.596, 19.869], [5.273, 10.488, 21.79], [9.78, 1.689, 16.475], [4.439, 1.206, 14.744], [3.879, 4.731, 17.295], [1.732, 4.428, 14.01], [0.212, 2.785, 14.326], [1.398, 6.258, 18.41], [6.657, 8.596, 16.515], [8.589, 3.682, 18.044], [7.522, 4.97, 11.879], [5.345, 3.237, 15.985], [1.425, 8.578, 19.726], [6.543, 7.53, 18.617], [8.749, 3.443, 13.263], [8.867, 0.783, 13.938], [6.854, 6.879, 13.341], [0.457, 8.149, 16.733], [0.723, 0.826, 13.221], [5.242, 7.464, 14.896], [8.433, 5.725, 14.443]]}, "notes_on_the_results": {"known_limit": "Where our DFT code holds a lanthanide's 4f shell in the core, it uses pslibrary's PAW files with an added f projector. That projector was set by agreement with VASP, so a repeat in VASP isn't wholly independent. "}, "run_times": ["melt and quench of 2 cells with the learned potential PET-MAD, 64 runs (163 atoms): 4,009 to 5,451 s each on 4 vCPUs (AMD EPYC).", "r²SCAN relaxation in our DFT code, 128 runs (163 atoms): 138 to 1,197 s each on 16 vCPUs (AMD EPYC, Intel Xeon).", "HSE06 single point in our DFT code, 4 runs (163 atoms): 580 to 788 s each on 16 vCPUs (AMD EPYC)."]}